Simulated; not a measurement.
{"formula": "Tb2ZrSe5", "space_group": "Pnma", "property": "refractive index and optical absorption", "method": {"name": "r²SCAN by independent particles, moved to HSE06's gap, without excitons, local fields, phonons or spin–orbit coupling", "program": "our DFT code", "known_error": "We have no test with 4f electrons held in the core, and in our tests on 54 other crystals with direct gaps over 1.2 eV, it missed the refractive index measured below the gap by 3% on average."}, "notes": ["The 4f electrons of Tb are held in the core, so every transition from or to them is missing, and the real crystal can absorb light below these onsets.", "The onsets share the error of HSE06's gap. In our tests on six semiconductors with 4f electrons in the core, HSE06's gap was narrower than the measured one, mostly an edge of absorption, by 0.35 eV on average and by up to 0.6.", "The remaining notes are on the crystal's structure and ground state.", "Tb is calculated as trivalent, with its 4f electrons held in the core, so their moment and levels are left out. Its PAW file is pslibrary's, regenerated with an added f projector that was set by agreement with VASP.", "The gap in r²SCAN is typically 20 to 30% too narrow, by our tests."], "caution": "Some of these results are doubtful; see the notes after them.", "structure": {"cell": {"a": 12.194, "b": 8.086, "c": 7.622}, "sites": [["Tb", "8d", 0.1798, 0.004, 0.0203], ["Zr", "4c", 0.4951, 0.25, 0.0792], ["Se", "4c", 0.2082, 0.25, 0.308], ["Se", "4c", 0.32, 0.25, 0.8291], ["Se", "4c", 0.4971, 0.25, 0.4497], ["Se", "8d", 0.0955, 0.0373, 0.66]], "relaxed_in": "r²SCAN", "starting_structure": "a calculated one from the Materials Project"}, "values": {"refractive_index_at_long_wavelengths": 3.04, "electronic_permittivity": 9.23, "refractive_index_at_589_nm": 3.51, "refractive_index_at_589_nm_by_polarisation": {"along a": 3.45, "along b": 3.63, "along c": 3.44}, "birefringence_at_long_wavelengths": 0.073, "birefringence_at_589_nm": 0.195, "abbe_number": null, "onset_of_direct_absorption_at_1_per_μm_eV": 1.97, "onset_above_band_gap_eV": 0.43, "onset_of_direct_absorption_at_10_per_μm_eV": 2.48, "direct_absorption_at_589_nm_per_μm": 1.5, "efficiency_of_an_ideal_solar_cell_0.5_μm_thick_by_direct_absorption_percent": 19.1}, "ground_state": {"method": "r²SCAN", "program": "our DFT code", "energy_above_hull_meV_per_atom": 24, "magnetic_order_without_4f_moments": "none"}, "notes_on_the_results": {"notes": ["Every transition is moved up by 0.36 eV, which makes the least direct gap 1.54 eV, as in HSE06. That is also its band gap.", "The transition across r²SCAN's least direct gap, at Γ, is weak: its Kane energy 2|p|²/m is 0.11 eV, as a mean over polarisations (0.00 along a, 0.00 along b and 0.34 along c). The first transition at that point whose mean Kane energy is 1 eV or more lies 1.59 eV higher.", "Direct absorption that is under 1 per μm, but can still matter in a thick piece, begins at the least direct gap of 1.54 eV.", "Some polarisation reaches 1 per μm at 1.91 eV, and at 2.03 eV all of them do, a spread of 0.11 eV. By axis, it is first reached at 2.02 eV along a, 1.91 eV along b and 2.03 eV along c.", "Up to 9 eV, the mean ε₂, smoothed by 0.1 eV, has a peak of 14 at 4.8 eV.", "Light of 589 nm lies above the direct gap, so the index there is the real part of a complex one, which we haven't tested and which can change fast with the wavelength. The mean index rises by 0.3314 from 656 to 486 nm, for an Abbe number of 7.6, which doesn't count, since the crystal absorbs at or near those wavelengths.", "Sunlight (AM1.5G) offers 27.5 mA/cm² above the band gap of 1.54 eV, of which a film 500 nm thick on a mirror, with no reflection at its front, absorbs 16.8. With only the radiative loss of a perfect absorber with that gap, a film's efficiency would be 19.1%."]}, "run_times": {"this_property": ["Our DFT code, HSE06 single point with band energies (32 atoms, 18 k-points, bands at 3 k-points): 5.2 min on 32 vCPUs (AMD EPYC).", "Our DFT code, r²SCAN single point with independent-particle optics (32 atoms, 24 k-points, 12-point k-mesh for the optics, 426 bands, k·p interpolation between the k-points): 10 min on 4 vCPUs (Intel Xeon).", "Our DFT code, r²SCAN single point with independent-particle optics (32 atoms, 24 k-points, 1 k-point for the optics, 107 empty bands): 3.8 min on 4 vCPUs (Intel Xeon).", "Together these used 3.7 vCPU-hours."]}}